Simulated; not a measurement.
{"formula": "Zr3Cu2Zn", "space_group": "P4/mmm", "property": "plasma frequency and Fermi velocity", "method": {"name": "r²SCAN", "program": "The DFT code and BoltzTraP2 26.3.1", "known_error": "In our tests on 28 metals, its plasma frequencies missed the measured ones by 13% in the median and were mostly too high, most of all in the magnets Fe and FeSn, at 1.7 and 2.6 times the measured."}, "notes": ["BoltzTraP2 interpolated the bands from 1155 irreducible k-points. The sums over the Fermi surface are at 300 K, without spin–orbit coupling. The plasma frequency is Drude's, unscreened. All electrons are taken to have one mean free path λ, which isn't calculated. Correlations that make electrons heavier are left out.", "These are the figures of the magnetic order that is given, and can change much with that order.", "The remaining notes are on the crystal's structure and ground state.", "r²SCAN can give a metal moments that are too large, or that the real one lacks, and can choose the wrong order."], "caution": "The crystal's structure or ground state is in some doubt; see the notes after the results.", "values": {"plasma_frequency_eV": 3.34, "rms_fermi_velocity_1e5_m_per_s": 3.26, "resistivity_times_mean_free_path_1e-16_ohm_m2": 16.0, "lowest_plasma_frequency_eV": 3.02, "highest_plasma_frequency_eV": 3.49, "resistivity_times_mean_free_path_along_best_axis_1e-16_ohm_m2": 14.0, "resistivity_times_mean_free_path_along_worst_axis_1e-16_ohm_m2": 22.2, "spin_polarisation_of_current_percent": -6}, "structure": {"cell": {"a": 3.269, "c": 9.925}, "sites": [["Zr", "1a", 0, 0, 0], ["Zr", "2g", 0, 0, 0.3278], ["Cu", "2h", 0.5, 0.5, 0.1693], ["Zn", "1d", 0.5, 0.5, 0.5]], "relaxed_in": "r²SCAN", "starting_structure": "a calculated one from the Alexandria database"}, "ground_state": {"method": "r²SCAN", "program": "dft", "energy_above_hull_meV_per_atom": 43, "magnetic_order": "ferromagnetic", "kind_of_order_is_decided_in_this_method": false}, "notes_on_the_results": {"notes": ["The plasma frequency is 3.49 eV in the ab plane and 3.02 along c, with a root mean square of 3.34.", "The resistivity times λ is 14.0 × 10⁻¹⁶ Ω m² in the ab plane and 22.2 along c, with a harmonic mean of 16.0.", "The mean plasma frequency is 2.28 eV for the majority spin and 2.43 eV for the minority spin, which add in squares. In these sums the two spins have 0.37 and 0.34 states per eV and atom, with root-mean-square velocities of 3.09 and 3.42 × 10⁵ m/s. With one relaxation time, the current's spin polarisation is 6%, in favour of the minority spin.", "The remaining notes are on the crystal's structure and ground state.", "The magnetic order is undecided, since the lowest states are too close to rank with confidence."]}, "run_times": {"this_property": ["r²SCAN single point with band energies, 8 runs (6 atoms, 968 k-points, spin-polarised): from 14 s to 40 s (both of those: bands at 320 k-points) on 16 vCPUs (Intel Xeon), summing to 3.1 min.", "BoltzTraP2, band interpolation and Boltzmann transport, 4 runs (6 atoms): from 7 s (13 bands, 84 irreducible k-points) to 16 s (14 bands, 1,155 irreducible k-points) on 4 vCPUs (AMD EPYC), summing to 42 s.", "Together these used 52 vCPU-minutes."]}}